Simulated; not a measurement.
{"formula": "SbOSe", "space_group": "C2", "property": "electric field gradients and quadrupole couplings", "method": {"name": "r²SCAN+rVV10", "program": "dft", "known_error": "In our tests on 74 crystals, 83 quadrupole couplings of various elements lay typically 10% from the measured ones, and within 25% four times in five, though small ones can be far off."}, "notes": ["The gradients are for atoms at rest. Vzz is the tensor's principal value of largest size. A coupling is the size of eQVzz/h, for the isotope's tabulated quadrupole moment Q (Stone, IAEA, INDC(NDS)-0833, 2021).", "Spin–orbit coupling is left out, which can move the gradients at and beside Sb. In our tests it moved some heavy elements' by next to nothing, and Bi's in Bi₂Se₃ by over half."], "caution": "The crystal's structure or ground state is in some doubt; see the notes after the results.", "values": {"sites": {"Sb": {"Vzz_1e21_V_per_m2": -30.1, "asymmetry": 0.15, "Vzz_axis": "at 38° to its shortest bond (to O)", "isotope": "121Sb", "quadrupole_coupling_size_MHz": 396, "highest_NQR_line_MHz": 118}, "O": {"Vzz_1e21_V_per_m2": 8.49, "asymmetry": 0.68, "isotope": "17O", "quadrupole_coupling_size_MHz": 5.26, "highest_NQR_line_MHz": 1.46}, "Se": {"Vzz_1e21_V_per_m2": 48.6, "asymmetry": 0.61}}}, "structure": {"cell": {"a": 14.984, "b": 3.969, "c": 4.316, "beta": 98.02}, "sites": [["Sb", "4c", 0.1641, 0, 0.3285], ["O", "4c", 0.2494, 0.8895, 0.7155], ["Se", "4c", 0.07, 0.417, 0.6622]], "relaxed_in": "r²SCAN+rVV10", "starting_structure": "a calculated one from the Alexandria database"}, "ground_state": {"method": "r²SCAN+rVV10", "program": "dft", "energy_above_hull_meV_per_atom": 116, "magnetic_order": "none"}, "notes_on_the_results": {"notes": ["Among the atoms of Sb, Vzz lies along 2 different directions.", "By Löwdin's projections, Sb's p orbital along the axis of Vzz holds 0.83 electrons, and the two across it 0.62 each on average. These counts move charge from anions to cations, so they compare only between sites with like neighbours, and to about 0.03 electron. In our tests such counts followed large changes of a gradient, but not always those of about 10%.", "The remaining notes are on the crystal's structure and ground state.", "At its size, the gap in r²SCAN+rVV10 is typically 20 to 40% too narrow, by our tests, and can be under half the real one."]}, "run_times": {"this_property": ["r²SCAN+rVV10 single point with electric field gradients (6 atoms, 336 k-points): 21 s on 4 vCPUs (AMD EPYC).", "r²SCAN+rVV10 single point (6 atoms, 336 k-points): 24 s on 4 vCPUs (AMD EPYC).", "Together these used 3.0 vCPU-minutes."]}}